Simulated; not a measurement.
{"formula": "CaCO3", "space_group": "Pnma", "property": "point defect", "of": {"defect": "Pr on Ca's site"}, "method": {"name": "r²SCAN supercell at one k-point, searched from several starting structures in PBEsol, corrected for its size, and set against HSE06's band edges, with the 4f electrons of Pr held in the core, as many as Pr³⁺ has", "program": "VASP 6.6.1, with our DFT code for the band edges and the permittivity, and pydefect 0.10.1 for the correction", "known_error": "This sort of defect wasn't checked systematically, but donors' levels deeper than 0.1 eV were 0.4 eV from measured ones on average, and anion vacancies' 0.6 eV; any level at which the 4f shell of Pr gains or loses an electron is missing, and so is any charge that needs one; formation energies were 0.5 eV off for Schottky and Frenkel pairs, nearly all in halides, and a like calculation of neutral oxygen vacancies was 0.8 eV off."}, "notes": ["Charges from +1 to −3 were calculated, in a supercell of 80 atoms whose images lie 9.9 Å apart. There, at one mean-value k-point, away from Γ, VASP relaxed 19 defect structures with PBEsol, and then, with r²SCAN, the best at each charge that the defect held. A relaxation stops, often at its first step in the second functional, once it is predicted to gain under 4 meV more in the first or 8 meV in the second, and that gain is counted. One that runs out of steps may have up to 50 meV left. The size correction (after Kumagai and Oba) uses a static permittivity of 6.9 to 12.1 by axis.", "The competing phases have Pr only as trivalent, so a real phase with another valence could raise the defect's least cost.", "The 4f electrons of Pr are held in the core, so any band edge, level or trapping that they would bring is left out.", "This Pr has its usual valence at a charge of +1, so at −1 and −3 the last electrons may be trapped on the host's atoms beside it. Only the nearest neighbours are listed, so longer bonds may be left out. HSE06 often makes so wide a gap too narrow, by a few tenths of an eV or, in the widest, by over 2 eV, so levels may lie further from one edge or both than is given, and one just inside the true gap may be missed. The edges' error also passes into the formation energies of charged states, and of those with a shallow or localised carrier.", "The remaining notes are on the crystal's structure and ground state.", "The gap in r²SCAN is typically 20 to 30% too narrow, by our tests."], "caution": "Some of these results are doubtful; see the notes after them.", "structure": {"cell": {"a": 5.694, "b": 4.956, "c": 7.945}, "sites": [["Ca", "4c", 0.2404, 0.25, 0.0848], ["C", "4c", 0.0866, 0.25, 0.7377], ["O", "4c", 0.0972, 0.25, 0.5769], ["O", "8d", 0.0884, 0.0258, 0.8195]], "relaxed_in": "r²SCAN", "starting_structure": "a measured one from the Crystallography Open Database"}, "values": {"host_band_gap_eV": 6.22, "stable_charges": [1, -1], "further_charges_may_be_stable": true, "transition_levels": [{"charges": "+1/-1", "above_valence_band_eV": 4.28, "below_conduction_band_eV": 1.93}], "formation_energy_with_fermi_level_at_valence_band_top_eV": {"+1": -3.05, "0": 2.05, "-1": 5.52}, "formation_energy_with_fermi_level_in_mid_gap_eV": 0.06, "growth_for_these_energies": {"favours_the_defect": "most", "chemical_potentials_from_elements_at_0_K_eV": {"Pr": -5.38, "Ca": -4.49}, "in_equilibrium_with": ["elemental C", "solid Pr₂(CO₃)₃ (structure by analogy)", "solid Pr₂O₂(CO₃) (structure by analogy)"]}}, "ground_state": {"method": "r²SCAN", "program": "our DFT code", "energy_above_hull_meV_per_atom": 0, "magnetic_order": "none"}, "notes_on_the_results": {"notes": ["Aligned by the mean electrostatic potential, HSE06's valence-band top lies 0.87 eV below r²SCAN's, and its conduction-band bottom 0.48 eV above r²SCAN's, whose gap is 4.86 eV with the supercell's settings. Unless it is said below, a deep level stays put while those edges move, so its depth changes by that edge's shift.", "The level (+1/−1) takes more than one electron at once (negative U), and there the charge 0 lies 0.82 eV higher.", "At a charge of +1, it has 9 O at 2.43 to 2.60 Å and 3 C at 2.93 Å, where Ca had 9 O at 2.40 to 2.65 Å and 3 C at 2.89 to 2.93 Å. At a charge of −1, it has 9 O at 2.39 to 2.65 Å and 3 C at 2.92 to 3.00 Å, where Ca had 9 O at 2.40 to 2.65 Å and 3 C at 2.89 to 2.93 Å. At a charge of −3, it has 9 O at 2.32 to 2.65 Å and 3 C at 2.83 to 3.03 Å, where Ca had 9 O at 2.40 to 2.65 Å and 3 C at 2.89 to 2.93 Å.", "At a charge of −3, but for the move of the conduction-band bottom to HSE06's, electrons are bound hardly more deeply than in the perfect crystal, if at all, and may lie on the host. So that charge isn't counted. Whether a charge more negative than −1 is stable isn't known, since that turns on an energy that this method can't give.", "These numbers aren't settled, and are only for information. With the Fermi level at the valence-band top, the formation energy came out at 11.35 eV at a charge of −2 and 15.23 eV at −3. Counted from the valence-band top, the runs put the level (−1/−3) at 4.86 eV.", "O₂ is taken as no richer than at 1000 K and 1 bar, and all else is at 0 K. With the Fermi level less than 3.05 eV above the valence-band top, or less than 0.70 eV below the conduction-band bottom, its energy is below zero, so it would form until it had pushed the Fermi level back."]}, "run_times": {"this_property": ["Our DFT code, r²SCAN single point (20 atoms, 54 k-points): 15 s on 4 vCPUs (Intel Xeon).", "Our DFT code, HSE06 single point with band energies (20 atoms, 24 k-points, bands at 1 k-point): 47 s on 16 vCPUs (Intel Xeon).", "Our DFT code, r²SCAN single point with band energies (20 atoms, 90 k-points, bands at 4 k-points): 27 s on 4 vCPUs (Intel Xeon).", "Our DFT code, r²SCAN DFPT Γ-point phonons, permittivity and Born charges with their ground state (20 atoms, 54 k-points, further k-points of its own for the field's response): 48 s on 16 vCPUs (Intel Xeon).", "pydefect, finite-size charge corrections, 21 runs: 2 to 3 s each on 4 vCPUs, summing to 50 s.", "Its runs, timed or not, include those on the perfect crystal, and any on an element, but not those behind its hull of competing phases."]}}